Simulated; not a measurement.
{"formula": "GeIrS", "space_group": "P2_1/c", "property": "electric field gradients and quadrupole couplings", "method": {"name": "r²SCAN", "program": "dft", "known_error": "These runs use's own PAW data, which differ from the ground state's."}, "notes": ["The gradients are for atoms at rest. Vzz is the tensor's principal value of largest size. A coupling is the size of eQVzz/h, for the isotope's tabulated quadrupole moment Q (Stone, IAEA, INDC(NDS)-0833, 2021).", "Spin–orbit coupling is left out, which can move the gradients at and beside Ir. In our tests it moved some heavy elements' by next to nothing, and Bi's in Bi₂Se₃ by over half."], "structure": {"cell": {"a": 5.955, "b": 5.985, "c": 6.099, "beta": 112.92}, "sites": [["Ge", "4e", 0.1631, 0.1347, 0.3194], ["Ir", "4e", 0.2376, 0.5028, 0.2111], ["S", "4e", 0.3406, 0.6169, 0.6289]], "relaxed_in": "r²SCAN", "starting_structure": "a guess, made by putting other elements into a known structure and scaling its cell"}, "values": {"sites": {"Ge": {"Vzz_1e21_V_per_m2": -20.3, "asymmetry": 0.28, "isotope": "73Ge", "quadrupole_coupling_size_MHz": 96.3, "highest_NQR_line_MHz": 15.9}, "Ir": {"Vzz_1e21_V_per_m2": 17.0, "asymmetry": 0.27, "Vzz_axis": "at 89° to its shortest bond (to Ge)", "isotope": "191Ir", "quadrupole_coupling_size_MHz": 335, "highest_NQR_line_MHz": 170}, "S": {"Vzz_1e21_V_per_m2": 1.66, "asymmetry": 0.77, "isotope": "33S", "quadrupole_coupling_size_MHz": 2.79, "highest_NQR_line_MHz": 1.53}}}, "ground_state": {"method": "r²SCAN", "program": "dft", "energy_above_hull_meV_per_atom": 0, "magnetic_order": "none"}, "notes_on_the_results": {"notes": ["By Löwdin's projections in the DFT code, Ir's d orbitals hold 7.99 electrons, and dxy + dx²−y² − (dxz + dyz)/2 − dz² is +0.13, with z along the axis of Vzz. These counts move charge from anions to cations, so they compare only between sites with like neighbours, and to about 0.03 electron. A positive imbalance makes Vzz more positive, but uneven p orbitals, which aren't counted, often outweigh it.", "The gradient at Ir is less sure than the known error says.", "The remaining notes are on the crystal's structure and ground state.", "At its size, the gap in r²SCAN is typically 20 to 40% too narrow, by our tests, and can be under half the real one."]}, "run_times": {"this_property": ["r²SCAN single point with electric field gradients (12 atoms, 192 k-points): 22 s on 4 vCPUs (Intel Xeon).", "r²SCAN single point (12 atoms, 192 k-points): 32 s on 4 vCPUs (AMD EPYC).", "Together these used 3.6 vCPU-minutes."]}}